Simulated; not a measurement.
{"formula": "Fe8Al3", "space_group": "R-3m", "property": "magnetic moments under pressure", "method": {"name": "r²SCAN, from cells of slightly less and more volume with the shape and atoms relaxed, at 0 K", "program": "dft", "known_error": "In our tests of r²SCAN on three strongly magnetic metals, the net moment's fall with pressure was within 12% of the measured one in two of them, but three times too small in YFe₂, and in 29 crystals whose d ln m/d ln V was 1 or more, another meta-GGA found no magnetic order in half, and typically differed by a factor of two in the rest."}, "notes": ["The remaining notes are on the crystal's structure and ground state.", "r²SCAN puts the magnetic metals Cr, Fe and Co too low in energy beside many of their compounds, so one that has been made can seem unstable, most of all where that element is among its competing phases.", "r²SCAN can give a metal moments that are too large, or that the real one lacks, and can choose the wrong order."], "caution": "Some of these results are doubtful; see the notes after them.", "values": {"log_moment_slope_with_log_volume": 0.91, "hydrostatic_bulk_modulus_GPa": 140}, "structure": {"cell": {"a": 4.096, "c": 27.618}, "sites": [["Fe", "6c", 0, 0, 0.0904], ["Fe", "6c", 0, 0, 0.1783], ["Fe", "6c", 0, 0, 0.2726], ["Fe", "6c", 0, 0, 0.3626], ["Al", "3a", 0, 0, 0], ["Al", "6c", 0, 0, 0.4523]], "relaxed_in": "r²SCAN", "starting_structure": "a calculated one from the Alexandria database"}, "ground_state": {"method": "r²SCAN", "program": "dft", "energy_above_hull_meV_per_atom": 25, "magnetic_order": "ferromagnetic"}, "notes_on_the_results": {"notes": ["With 2% less and more volume (steps of 0.02 in ln V), and the shape and atoms relaxed, in the same magnetic order, the pressure changes by +2.88 and −2.70 GPa, which is a bulk modulus of 140 GPa. Each 1% of volume changes a by 0.34% and c by 0.32%.", "The integral of the spin density's size, which is 2.04 μB per atom, changes by −1.89% when squeezed and by +1.75% when stretched, so d ln m/d ln V is 0.91. The net moment changes by −0.408 and +0.366 μB per formula unit.", "In this method a strain lowers the structure's energy, so it is mechanically unstable, and these results are for it with its symmetry kept."]}, "run_times": {"this_property": ["r²SCAN relaxation in a fixed cell, 5 runs (11 atoms, 722 k-points, spin-polarised): from 20 s (2 steps) to 40 s (4 steps) on 16 vCPUs (AMD EPYC), summing to 2.2 min."]}}